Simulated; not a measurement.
{"formula": "BiCu2F6", "space_group": "P-1", "property": "magnetic ordering temperature, exchange couplings and magnons", "method": {"name": "r²SCAN+U (U = 3 eV on Cu) fit to collinear orders' energies, with a classical Monte Carlo", "program": "The DFT code and UppASD 6.0.2", "known_error": "Our tests had too few crystals with such spins to give its error."}, "notes": ["These values belong to the calculated collinear order, which may well not be the real one, and another order would have others.", "The couplings are from the energies of collinear orders, with the relaxed crystal held. 17 runs were made, in cells of up to 72 atoms. The k-meshes have 24 to 48 points.", "The Curie–Weiss temperature is much rougher than an ordering temperature, and can have the wrong sign where couplings compete.", "With the same couplings, quantum spins S would have mean-field and Curie–Weiss temperatures (S + 1)/S times as large as these classical ones.", "With a U the couplings and magnons may still be too strong. Classical spins order too low, which can hide that in the temperature.", "An element's sites are numbered as they come in the structure.", "The values leave out spin–orbit coupling.", "The remaining notes are on the crystal's structure and ground state.", "In our tests on five chlorides and bromides, the gap in r²SCAN with a U was up to 1.5 eV too narrow. We have tested no fluoride, whose gap may be several eV too narrow.", "r²SCAN+U can choose the wrong magnetic order, or give one to a crystal that really has none.", "Where Cu is beyond divalent, the gap and the moments can be false: r²SCAN with a U gave both to LaCuO₃, whose films are paramagnetic metals (Wang et al., arXiv:2504.07369, 2025).", "With a U, an order of the d orbitals can distort a crystal far more than it really does."], "caution": "Some of these results are doubtful; see the notes after them.", "structure": {"cell": {"a": 5.429, "b": 6.723, "c": 7.836, "alpha": 67.52, "beta": 88.1, "gamma": 66.73}, "sites": [["Bi", "2i", 0.0253, 0.0159, 0.2506], ["Cu", "2i", 0.3401, 0.2902, 0.8606], ["Cu", "2i", 0.3546, 0.3452, 0.3651], ["F", "2i", 0.0026, 0.35, 0.7357], ["F", "2i", 0.1772, 0.0978, 0.4761], ["F", "2i", 0.2089, 0.269, 0.0953], ["F", "2i", 0.2863, 0.8899, 0.0075], ["F", "2i", 0.3182, 0.644, 0.7709], ["F", "2i", 0.4876, 0.7414, 0.3529]], "relaxed_in": "r²SCAN+U (U = 3 eV on Cu)", "starting_structure": "a calculated one from the Alexandria database"}, "values": {"neel_temperature_K": null}, "ground_state": {"method": "r²SCAN+U", "program": "dft", "energy_above_hull_meV_per_atom": 74, "magnetic_order": "antiferromagnetic", "kind_of_order_is_decided_in_this_method": false}, "notes_on_the_results": {"notes": ["The fit is too poor for any of the figures below to be given as a value. Such a misfit comes from couplings of more than two spins, from orbitals that are filled differently in different orders, or from longer couplings than could be fitted.", "They are fitted to E = −Σ J e·e over pairs of unit vectors, so a positive J favours parallel spins. There are 7 couplings, out to 6.2 Å, which take in those of longer bonds. Of the couplings, 6 are too small to tell from none, and taken as none. The fit misses the energies by 0.67 meV per spin, where those energies span 2.6 meV per spin. The spins are Cu1 1.0 μB, by the orders' net moments.", "The chief couplings in meV, each with the first atom's number of such neighbours and how their spins lie: Cu1–Cu1 +1.13 (1 at 5.87 Å, opposed).", "All of one atom's couplings add up to: Cu1 −1.13 meV. In such a sum each counts as positive where it favours this order. In the model, parallel spins lie 1.1 meV per spin below this order, with the structure held.", "Cooled in UppASD, the model ends in a spiral or canted state, 1.1 meV per spin below this order. In that state the Cu1–Cu1 pairs at 5.87 Å that are opposed in this order have a mean cosine of +1.00. The gain is under twice what the fit misses its own energies by, so it doesn't show which state is really lower.", "In a classical Monte Carlo (UppASD) it is disordered even at a twenty-fifth of the 4.4 K of mean field, so no ordering temperature or magnons are given. Its couplings of over a twentieth of the strongest join the spins only into small groups. The Curie–Weiss temperature is +4.4 K for these classical spins.", "The remaining notes are on the crystal's structure and ground state.", "The crystal's relaxation began in space group C2/m with 9 atoms in the primitive cell, and didn't keep that symmetry.", "The lowest calculated mixture of competing phases rests on the fitted energy of Cu, with which that metal's compounds are usually off by 0.1 eV for each of its atoms, and seldom by over 0.3. Alloys and other metal-rich compounds of Cu are left out in r²SCAN+U, and one of them might lower the mixture.", "The magnetic order is undecided, since a start with parallel spins from this structure ends lower.", "Against the structure on which the magnetic orders were first compared, the lowest one's relaxation strains the crystal by up to 24.3% and shifts atoms by up to 1.42 Å.", "Relaxed from the crystal's structure, a start with parallel spins ends as low or lower, so the magnetic order is in doubt.", "The ground state's band edges weren't searched for again with spin–orbit coupling, so its gap with that may be too wide."]}, "run_times": {"this_property": ["r²SCAN+U single point, 17 runs (spin-polarised): from 42 s (36 atoms, 48 k-points) to 2.4 min (72 atoms, 24 k-points) on 16 vCPUs, summing to 28 min.", "UppASD, classical Heisenberg Monte Carlo temperature scan with the model's ground state (4 spins and 2 couplings per cell, supercells of some thousands of spins): 14 s on 16 vCPUs (AMD EPYC).", "Together these used 7.6 vCPU-hours."]}}